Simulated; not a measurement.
{"formula": "SbAsS3", "space_group": "Pnma", "property": "Seebeck coefficient against doping and temperature", "of": {"carriers": "holes"}, "method": {"name": "Boltzmann equation at a constant relaxation time, on HSE06's bands with spin–orbit coupling, as our own script fitted them to its levels and r²SCAN's", "program": "The DFT code and BoltzTraP2 26.3.1", "known_error": "In our only tests with gaps over 1 eV in r²SCAN, on three oxides and TiCoSb, whose gaps reach 2.2 eV, it fell short of all 14 measured coefficients, typically by a third. Our checks add no k-points between the lines that a note describes, so a value can occasionally be off by several times what they show, above all where many bands cross near an edge, as in a supercell."}, "notes": ["Each mass is that of one parabolic band with as many holes and the same conductivity or Seebeck coefficient.", "The values without an axis are for grains of all orientations side by side.", "While one sign of carrier conducts, the coefficient depends on how the relaxation time changes with energy, and not on its length. The second set of values has scattering in proportion to the density of states, which in doped crystals missed measurements by more, nearly always falling short, and sometimes had the wrong sign.", "The highest power factor is sought among the dopings of 10¹⁷ to 10²¹ per cm³ that give the coefficient the carriers' own sign, and leave the Fermi level within 0.5 eV of the gap.", "Doping only moves the Fermi level in the static crystal's bands, which is crude at 10²¹ per cm³. Phonon drag and polarons are left out, and whether the crystal can be so doped or so heated isn't calculated.", "The remaining notes are on the crystal's structure and ground state.", "The gap in r²SCAN+rVV10 is typically 20 to 30% too narrow, by our tests."], "structure": {"cell": {"a": 11.289, "b": 3.71, "c": 11.301}, "sites": [["Sb", "4c", 0.175, 0.25, 0.025], ["As", "4c", 0.0451, 0.25, 0.6256], ["S", "4c", 0.1185, 0.25, 0.4399], ["S", "4c", 0.3207, 0.25, 0.196], ["S", "4c", 0.4353, 0.25, 0.6268]], "relaxed_in": "r²SCAN+rVV10", "starting_structure": "a calculated one from the Alexandria database"}, "values": {"net_doping_per_cm3": [1e+18, 1e+19, 1e+20, 1e+21], "seebeck_coefficient_microvolt_per_K": {"300 K": [607, 410, 224, 83], "600 K": [706, 508, 312, 131], "900 K": [752, 554, 356, 165]}, "seebeck_coefficient_with_scattering_by_density_of_states_microvolt_per_K": {"300 K": [529, 332, 147, 52], "600 K": [643, 445, 253, 102], "900 K": [707, 509, 314, 139]}, "seebeck_coefficient_by_axis_microvolt_per_K": {"a": {"300 K": [614, 416, 228, 64], "600 K": [694, 496, 299, 110], "900 K": [736, 538, 340, 149]}, "b": {"300 K": [600, 403, 219, 96], "600 K": [715, 517, 322, 145], "900 K": [764, 566, 369, 178]}, "c": {"300 K": [610, 413, 226, 83], "600 K": [707, 509, 313, 130], "900 K": [748, 549, 352, 158]}}, "conductivity_over_relaxation_time_1e18_per_ohm_m_s": {"300 K": [0.028, 0.28, 2.6, 19], "600 K": [0.021, 0.21, 2.0, 17], "900 K": [0.017, 0.17, 1.7, 15]}, "conductivity_over_relaxation_time_by_axis_1e18_per_ohm_m_s": {"a": {"300 K": [0.026, 0.26, 2.5, 19], "600 K": [0.019, 0.19, 1.9, 15], "900 K": [0.015, 0.15, 1.5, 12]}, "b": {"300 K": [0.035, 0.35, 3.2, 24], "600 K": [0.027, 0.27, 2.6, 23], "900 K": [0.023, 0.23, 2.3, 22]}, "c": {"300 K": [0.022, 0.22, 2.1, 15], "600 K": [0.016, 0.16, 1.6, 14], "900 K": [0.014, 0.14, 1.3, 12]}}, "undoped_seebeck_coefficient_microvolt_per_K": {"900 K": -529}, "undoped_seebeck_coefficient_with_scattering_by_density_of_states_microvolt_per_K": {"900 K": -893}, "undoped_seebeck_coefficient_by_axis_microvolt_per_K": {"a": {"900 K": -115}, "b": {"900 K": -754}, "c": {"900 K": null}}, "undoped_conductivity_over_relaxation_time_1e18_per_ohm_m_s": {"900 K": 0.00012}, "undoped_conductivity_over_relaxation_time_by_axis_1e18_per_ohm_m_s": {"a": {"900 K": 6.2e-05}, "b": {"900 K": 0.00023}, "c": {"900 K": 5.4e-05}}, "undoped_carriers_of_each_sign_per_cm3": {"900 K": 1900000000000000.0}, "fermi_level_below_the_valence_band_top_eV": {"300 K": [-0.12, -0.06, 0.01, 0.11], "600 K": [-0.3, -0.18, -0.06, 0.09], "900 K": [-0.51, -0.33, -0.15, 0.06]}, "conductivity_mass_in_electron_masses": {"300 K": [1.0, 1.0, 1.1, 1.5], "600 K": [1.4, 1.4, 1.4, 1.7], "900 K": [1.6, 1.6, 1.6, 1.8]}, "seebeck_mass_in_electron_masses": {"300 K": [2.4, 2.4, 2.5, 2.9], "600 K": [2.6, 2.6, 2.6, 2.5], "900 K": [2.5, 2.5, 2.5, 2.3]}, "highest_power_factor_over_relaxation_time_1e10_W_per_m_K2_s": {"300 K": 16, "600 K": 31, "900 K": 42}, "doping_at_that_power_factor_per_cm3": {"300 K": 4e+20, "600 K": 6e+20, "900 K": 9e+20}, "seebeck_coefficient_at_that_power_factor_microvolt_per_K": {"300 K": 138, "600 K": 171, "900 K": 177}, "gap_of_these_bands_eV": 1.86}, "ground_state": {"method": "r²SCAN+rVV10", "program": "dft", "energy_above_hull_meV_per_atom": 36, "magnetic_order": "none"}, "notes_on_the_results": {"notes": ["The bands are r²SCAN's, corrected by a fit to HSE06's own levels at 38 k-points. Near the edges the fit misses a point that is left out of it by about 5 meV, on average.", "The bands have a gap of 1.86 eV, against a gap of 1.49 eV in r²SCAN with spin–orbit coupling.", "Within 0.3 eV of their top, the valence bands have maxima at a point near k = (0, 0.1, 0.5) (2 valleys, shared by 2 bands) and at a point near k = (0, 0.27, 0) (2 valleys, 0.17 eV lower). Here k is in the reciprocal axes of the conventional cell. Valleys with a barrier of under 15 meV between them count as one. Where two bands cross, the interpolation can make the crossing look like a valley.", "The sums count the calculated bands' states within 1.2 eV of the band edges, with BoltzTraP2's limit on the Fermi function's argument (fd._FD_XMAX) set to 60. For the second set, our script finds the mean squared velocity at each energy in bins of 0.005 meV, on up to eight randomly shifted k-meshes.", "BoltzTraP2 interpolated the bands from 378 k-points that symmetry leaves distinct, and misses further points near the edges by about 2 meV. The crystal's lattice planes lie up to 11.3 Å apart, so each k-point near a band edge was put on a line of 12 across the zone, at right angles to those planes. As a check, the sums were repeated with lines of half as many, and with a Fourier series that is smoother from one line to the next, each time with other random shifts. That changes the given tables of Seebeck coefficients and conductivities by 3% or less, with a coefficient's size taken as at least 86 μV/K and at most 500. Any that it changes by over 5%, or doesn't give, is null, as is an axis's coefficient wherever its conductivity is. So is any mass or power factor that rests on one, or itself changes by over 10%, or whose best doping isn't settled.", "The undoped values hang on the gap, and the coefficient above all on the assumption that electrons and holes have the same relaxation time. At 900 K they hold only for a perfect crystal, since a real one's defects can outnumber so few carriers. At 300 and 600 K so few carriers cross the gap that they aren't given."]}, "run_times": {"this_property": ["r²SCAN single point, 2 runs (20 atoms): 13 s (24 k-points) and 22 s (90 k-points) on 4 vCPUs (AMD EPYC).", "r²SCAN single point with band energies, 2 runs (20 atoms, 24 k-points): 7 s (bands at 20 k-points) and 13 s (bands at 59 k-points) on 16 vCPUs (AMD EPYC).", "r²SCAN single point with band energies (20 atoms, 24 k-points, bands at 10 k-points): 14 s on 4 vCPUs (AMD EPYC).", "r²SCAN+SOC single point with band energies, 7 runs (20 atoms, 24 k-points): from 13 s (bands at 8 k-points) to 52 s (bands at 54 k-points) on 16 vCPUs (AMD EPYC), summing to 4.3 min.", "Gaussian-process model of a hybrid's correction to the bands, 3 runs: 1 to 2 s each on 4 vCPUs (AMD EPYC), summing to 5 s.", "HSE06+SOC single point with band energies, 4 runs (20 atoms, 12 k-points, light settings): from 88 s (bands at 6 k-points) to 1.8 min (bands at 9 k-points) on 32 vCPUs (AMD EPYC), summing to 6.4 min.", "r²SCAN+SOC single point with band energies, 3 runs (20 atoms, 24 k-points, bands at 53 k-points): 99 s to 7.0 min each on 16 vCPUs (Intel Xeon), summing to 12 min.", "BoltzTraP2, band interpolation and Boltzmann transport, 3 runs (20 atoms, 19 bands): from 9 s (293 irreducible k-points) to 16 s (378 irreducible k-points) on 4 vCPUs (Intel Xeon), summing to 38 s.", "BoltzTraP2, band interpolation and search for valleys (20 atoms, 19 bands, 225 irreducible k-points): 2 s on 4 vCPUs (Intel Xeon).", "Together these used 7.9 vCPU-hours."]}}